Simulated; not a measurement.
{"formula": "Ba2La3Te6", "space_group": "C2/m", "property": "relaxed structure and formation energy", "method": {"name": "r²SCAN+rVV10", "program": "dft"}, "notes": ["A learned potential took the relaxation's first steps, and DFT finished it. No distortion of lower symmetry was looked for, except any that an order of spins or orbitals brings, so the crystal may be unstable against one.", "The values with spin–orbit coupling rest on a further run, with no atom moved. All the others leave it out.", "The hull is built from a list of measured and predicted phases of these elements, in the same method. Most of those were relaxed by a learned potential and then loosely by DFT, which in a few left the potential's cell as it was.", "The states at the Fermi level are averaged over about 0.1 eV.", "A label such as La1 counts that element's sites, in the structure's order.", "The formation energy is relative to bcc Ba, double hcp La and trigonal Te.", "Our list of phases has no other structure of this formula, so none was compared."], "structure": {"cell": {"a": 8.042, "b": 13.922, "c": 8.424, "beta": 108.51}, "sites": [["Ba", "4g", 0, 0.1669, 0], ["La", "2c", 0, 0, 0.5], ["La", "4h", 0, 0.3339, 0.5], ["Te", "4i", 0.2591, 0, 0.27], ["Te", "8j", 0.244, 0.1655, 0.729]], "relaxed_in": "r²SCAN+rVV10", "before_relaxation": {"source": "a calculated one from the Alexandria database", "space_group": "C2/m", "cell": {"a": 8.097, "b": 14.012, "c": 8.498, "beta": 108.44}, "sites": [["Ba", "4g", 0, 0.1671, 0], ["La", "2c", 0, 0, 0.5], ["La", "4h", 0, 0.3344, 0.5], ["Te", "4i", 0.2584, 0, 0.2724], ["Te", "8j", 0.2419, 0.1663, 0.7257]]}}, "values": {"formation_energy_eV_per_atom": -1.916, "energy_above_hull_meV_per_atom": 49, "cohesive_energy_eV_per_atom": 4.84, "band_gap_eV": 0.0, "states_at_fermi_level_per_eV_per_atom": 0.34, "unenhanced_sommerfeld_coefficient_mJ_per_K2_per_mol_of_atoms": 0.79, "density_g_per_cm3": 5.41, "volume_Å3_per_atom": 40.66, "magnetic_order": "none", "formation_energy_with_spin_orbit_eV_per_atom": -1.91, "band_gap_with_spin_orbit_eV": 0.0, "states_at_fermi_level_with_spin_orbit_per_eV_per_atom": 0.34, "dimensions_of_bonding": 3, "is_polar": false, "nearest_neighbours_Å": {"La–Te": 3.24, "Ba–Te": 3.45}, "neighbours": {"Ba": "6 Te at 3.45 Å [BaTe₆ octahedron, angles 85 to 96°]", "La1": "6 Te (4 at 3.24 and 2 at 3.26 Å) [LaTe₆ octahedron]", "La2": "6 Te (4 at 3.24 and 2 at 3.27 Å) [LaTe₆ octahedron]", "Te1": "3 La (2 at 3.24 and 1 at 3.26 Å) and 2 Ba at 3.45 Å", "Te2": "3 La (2 at 3.24 and 1 at 3.27 Å) and 2 Ba at 3.45 Å"}, "lowest_mixture_of_other_formulas": [{"formula": "BaLa2Te4", "space_group": "I-42d", "share_of_atoms": 0.636, "formation_energy_eV_per_atom": -1.958, "structure_is_by_analogy": true}, {"formula": "BaTe", "space_group": "Fm-3m", "share_of_atoms": 0.182, "formation_energy_eV_per_atom": -2.114, "structure_is_from": "the Materials Project"}, {"formula": "LaTe", "space_group": "Fm-3m", "share_of_atoms": 0.182, "formation_energy_eV_per_atom": -1.842, "structure_is_from": "the Materials Project"}], "energy_above_that_mixture_meV_per_atom": 49}, "notes_on_the_results": {"notes": ["Through its 6 Te, Ba shares edges with 3 Ba and 6 La, and corners with 6 La. Through its 6 Te, each La shares edges with 4 Ba and 6 La, and corners with 4 Ba.", "The relaxed crystal is itself among the listed phases, one from Alexandria.", "No lower state came from starting with parallel spins."], "on_the_method": {"known_error": "On compounds with a large volume per atom in our tests, it missed measured formation enthalpies by 0.06 eV per atom and volumes by 1.7% on average. Its competing phases and elements may have used any of our builds. Put on one zero, their energies agreed within 0.13 meV per atom in nine of ten, but about one magnetic run in fifty ended in another state."}}, "run_times": {"relaxation_and_ground_state": ["The learned potential PET-MAD, first guess at the structure, which DFT may not use (11 atoms): 13 s on 4 vCPUs (AMD EPYC).", "r²SCAN+rVV10 single point (11 atoms, 3×3×3 k-mesh, spin-polarised): 23 s on 4 vCPUs (AMD EPYC).", "r²SCAN+rVV10 single point, 3 runs (11 atoms, 84 k-points, light settings): from 9 s to 14 s (both of those: spin-polarised) on 16 vCPUs (AMD EPYC), summing to 32 s.", "r²SCAN+rVV10 relaxation, 2 runs (11 atoms): 22 s (100 k-points, 6 steps) and 30 s (6×6×6 k-mesh, 4 steps) on 16 vCPUs (AMD EPYC).", "r²SCAN+rVV10 single point with band energies (11 atoms, 96 k-points, bands at 150 k-points): 26 s on 16 vCPUs (AMD EPYC).", "r²SCAN+rVV10 single point with density of states (11 atoms, 45 k-points, 360-point k-mesh for the density of states): 19 s on 16 vCPUs (AMD EPYC).", "r²SCAN+rVV10+SOC single point with density of states (11 atoms, 45 k-points, 360-point k-mesh for the density of states): 84 s on 16 vCPUs (AMD EPYC).", "Together these used 59 vCPU-minutes."]}}